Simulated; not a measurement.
{"formula": "KAgReCl6", "space_group": "P-31c", "property": "orbital make-up of the electronic states", "method": {"name": "r²SCAN+rVV10, with Löwdin's projections of the states", "program": "our DFT code", "known_error": "In our tests on 61 crystals, our DFT code and VASP agreed within 0.05 eV on a centre and 1 point on a share nine times in ten, but another choice of orbitals often changes a share by 10 to 60% of itself, and typically moves a centre by 0.1 eV, or by 0.3 for an early metal's d and 0.7 for a metal's p."}, "notes": ["Our DFT code projects the states on free atoms' orbitals, made orthogonal by Löwdin's method, and our own script averages over energy, so counts and shares are approximate.", "A shell's centre is the mean energy of the middle 80% of its filled states, over all its element's atoms, and its marks are the means around their 10% and 90% points. Its count includes its share of the bonds, so a formally empty shell has one too.", "Energies are from the valence-band top, and states are counted down to −12 eV, or −17 for K 3p and Cl 3p. A shell may have gaps between its marks, so its centre is a mean and needn't be a level. Weight in a distant band can pull a mark far out, and the centre too.", "The shares of the highest filled and the lowest empty state are means over any states that are degenerate with them. Those within 0.3 eV can differ, since a flatter band nearby can outweigh that state.", "The rest of the states lies in shells that aren't named, such as most elements' outer s, or in no orbital, as between the atoms. Most metals' empty p shells aren't projected on, so their neighbours' counts and shares take in part of that weight.", "These states are calculated without spin–orbit coupling, which would split Re 5d.", "The remaining notes are on the crystal's structure and ground state.", "Without a U, the gap in r²SCAN+rVV10 of a compound with moments on an open d shell can be several times too narrow.", "With spin–orbit coupling a gap in r²SCAN+rVV10 is usually too narrow, so it needn't be nearer the real one than the gap without.", "The magnetic orders were compared without spin–orbit coupling, which is strong on Re, and can change which is lowest.", "r²SCAN+rVV10 can choose the wrong magnetic order, or give one to a crystal that really has none."], "caution": "The crystal's structure or ground state is in some doubt; see the notes after the results.", "values": {"filled_shells": {"K 3p": {"electrons_per_atom": 6.0, "centre_eV": -12.53, "lower_mark_eV": -12.6, "upper_mark_eV": -12.5}, "Ag 4d": {"electrons_per_atom": 9.9, "centre_eV": -1.66, "lower_mark_eV": -3.3, "upper_mark_eV": -0.4}, "Re 5d": {"electrons_per_atom": 4.9, "centre_eV": -3.15, "lower_mark_eV": -5.0, "upper_mark_eV": -0.2}, "Cl 3p": {"electrons_per_atom": 5.5, "centre_eV": -3.01, "lower_mark_eV": -4.9, "upper_mark_eV": -1.1}}, "shares_within_0.3_eV_of_the_valence_band_top_percent": {"Cl 3p": 43, "Re 5d": 30, "Ag 4d": 24, "the rest": 2}, "shares_within_0.3_eV_of_the_conduction_band_bottom_percent": {"Re 5d": 75, "Cl 3p": 19, "the rest": 5}, "shares_of_the_highest_filled_state_percent": {"Cl 3p": 45, "Re 5d": 35, "Ag 4d": 18, "the rest": 2}, "shares_of_the_lowest_empty_state_percent": {"Re 5d": 76, "Cl 3p": 16, "the rest": 8}}, "structure": {"cell": {"a": 6.776, "c": 12.465}, "sites": [["K", "2b", 0, 0, 0], ["Ag", "2c", "1/3", "2/3", 0.25], ["Re", "2d", "2/3", "1/3", 0.25], ["Cl", "12i", 0.0418, 0.3905, 0.64]], "relaxed_in": "r²SCAN+rVV10", "starting_structure": "a calculated one from the Alexandria database"}, "ground_state": {"method": "r²SCAN+rVV10", "program": "our DFT code", "energy_above_hull_meV_per_atom": 48, "magnetic_order": "antiferromagnetic"}, "notes_on_the_results": {"notes": ["The highest energy at which K 3p holds most of the states is −12.50 eV, and the next band begins 6.85 eV above that.", "The remaining notes are on the crystal's structure and ground state.", "The ground state's band edges weren't searched for again with spin–orbit coupling, so its gap with that may be too wide."]}, "run_times": {"this_property": ["Our DFT code, r²SCAN+rVV10 single point with density of states (36 atoms, 36 k-points, 200-point k-mesh for the density of states, spin-polarised): 8.9 min on 16 vCPUs (Intel Xeon)."]}}